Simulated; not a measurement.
{"material": "amorphous Ti₅₂La₃₆Al₁₂ oxide", "nominal_atomic_percent": {"Al": 4.35, "La": 13.04, "O": 63.77, "Ti": 18.84}, "how_its_cells_were_made": "The learned potential PET-MAD-S 1.6 cooled 6 melts of about 101 atoms (starting temperature 3400 to 3900 K) at 75 to 86 K/ps, with its pressure corrected to DFT's, to 45% of their starting temperature, and then to 300 K in a few ps. VASP, in r²SCAN+rVV10 without spin, then relaxed each glass's atoms and volume at 0 K. Springs kept the hot anions from pairing. So fast a quench leaves more disorder than a real glass has, and the composition may really crystallise or unmix.", "cell": "Number 6 of 6. One cell's values scatter about the glass's.", "atoms_in_the_cell": {"Al": 5, "La": 13, "O": 65, "Ti": 19}, "structure": {"method": "A learned potential's quench, last relaxed in r²SCAN+rVV10 by our DFT code.", "cubic_cell_side_angstrom": 11.044, "positions_angstrom": {"Al": [[4.22, 8.66, 7.54], [8.91, 9.13, 7.85], [9.5, 8.31, 4.87], [9.19, 0.68, 8.59], [7.15, 5.12, 0.4]], "La": [[4.49, 5.5, 3.01], [6.18, 2.35, 4.41], [0.46, 6.95, 2.2], [4.32, 5.31, 10.06], [3.62, 0.78, 9.89], [6.44, 6.1, 6.15], [0.82, 5.66, 5.47], [7.2, 0.37, 0.43], [9.91, 3.44, 2.87], [0.51, 10.5, 4.33], [6.47, 9.42, 4.05], [0.72, 2.88, 8.09], [0.41, 0.51, 0.61]], "O": [[9.3, 10.55, 0.57], [9.81, 5.63, 3.79], [9.67, 1.63, 7.18], [9.29, 2.3, 0.88], [2.48, 0.92, 2.16], [7.26, 9.52, 1.83], [10.08, 6.71, 10.05], [9.12, 9.79, 3.84], [0.12, 9.53, 2.1], [5.06, 0.28, 3.52], [1.78, 2.45, 10.79], [4.77, 9.04, 2.17], [2.86, 1.83, 7.77], [2.3, 4.34, 6.81], [1.41, 0.04, 9.36], [10.64, 3.82, 6.2], [6.67, 6.58, 10.5], [3.79, 9.41, 9.1], [5.0, 7.59, 4.62], [6.39, 9.22, 10.39], [9.79, 9.02, 6.4], [2.0, 1.42, 4.95], [1.49, 8.3, 8.9], [7.91, 1.66, 9.52], [6.48, 6.95, 2.17], [4.39, 2.0, 5.83], [1.74, 5.07, 9.59], [1.47, 10.63, 6.65], [5.59, 4.59, 1.04], [4.99, 2.79, 10.36], [6.06, 8.89, 7.32], [0.27, 1.56, 2.95], [9.99, 4.19, 9.15], [8.42, 5.13, 7.01], [6.9, 5.07, 4.03], [7.45, 4.03, 10.05], [3.0, 4.87, 1.03], [4.1, 3.02, 2.84], [4.97, 7.04, 8.37], [2.51, 6.7, 3.78], [4.71, 4.61, 5.37], [1.34, 3.97, 3.62], [9.23, 7.57, 2.04], [4.29, 7.55, 0.12], [0.12, 4.7, 1.12], [2.71, 10.0, 0.52], [0.12, 7.9, 4.46], [6.77, 0.21, 5.61], [10.33, 1.62, 9.66], [6.66, 2.24, 1.98], [7.96, 7.47, 4.72], [8.52, 2.7, 4.71], [8.17, 7.58, 8.34], [5.03, 4.09, 8.09], [4.26, 10.38, 6.66], [2.99, 7.93, 6.46], [10.97, 6.3, 7.72], [10.12, 10.1, 8.76], [7.86, 10.54, 8.08], [4.8, 0.73, 0.91], [8.34, 5.0, 1.63], [2.77, 9.71, 3.89], [5.6, 1.04, 8.49], [7.13, 2.87, 7.15], [1.57, 7.31, 0.12]], "Ti": [[5.09, 2.69, 1.29], [9.4, 5.83, 8.42], [6.36, 2.76, 8.79], [3.84, 10.73, 2.36], [6.18, 10.82, 7.2], [6.47, 7.87, 9.17], [9.29, 9.36, 2.0], [2.88, 8.59, 10.54], [3.92, 3.63, 6.68], [8.13, 6.13, 3.13], [3.25, 8.11, 4.68], [0.73, 6.71, 9.57], [8.94, 3.14, 6.38], [2.0, 2.32, 3.38], [0.85, 9.91, 8.21], [3.08, 0.74, 6.34], [9.12, 2.94, 10.29], [5.91, 8.23, 1.02], [1.56, 4.2, 0.23]]}}, "density": {"method": "The volume that VASP's r²SCAN+rVV10 gave after the learned potential's quench.", "known_error": "It was 4% from the measured density (root mean square) in 45 oxide glasses and dense films.", "g_per_cm3": 4.8}, "thermal_conductivity": {"method": "Calculated by the harmonic theory of Allen and Feldman, in r²SCAN+rVV10 without spin, by our plane-wave PAW DFT code. That relaxed the cell's atoms again at its volume, to 0.003 eV/Å, and found its force constants by perturbation theory, at 500 eV and Γ. They were interpolated to 4×4×4 wavevectors, with the long-ranged forces of the Born charges. A mode's diffusivity sums its couplings to the others by the heat flux, and we gave that sum's delta function a Gaussian's standard deviation of 1.1 meV, which is four spacings of the lower half of the modes. The modes have Bose–Einstein statistics, and the structure is frozen at every temperature. Anharmonicity, the long free paths of sound waves, any electrons' heat and a film's interfaces are left out.", "known_error": "It usually reads low, and it failed its check on films. For about 55 bulk oxide glasses at room temperature, it gave a median 0.8 of the measured value, and 0.65 to 1.1 for eight in ten. About a quarter of those were measured as diffusivities, which we multiplied by our own heat capacities. For 19 oxide and nitride films the median was 0.8 too, but that range was 0.5 to 1.6, and it predicted the changes between one laboratory's films no better than assuming none. In–Zn and In–Ga–Zn oxides read 0.45 to 0.75, and no oxide of Hf or Zr could be checked. Other temperatures are nearly unchecked, and the cold values can be much lower still, as Si₃N₄'s was at 100 K.", "at_300_k_w_per_m_k": 0.868, "along_x_y_and_z_at_300_k_w_per_m_k": [0.893, 0.88, 0.83], "by_temperature_w_per_m_k": {"100 K": 0.418, "150 K": 0.589, "200 K": 0.714, "250 K": 0.803, "300 K": 0.868, "400 K": 0.95, "500 K": 0.997, "600 K": 1.03}}, "dielectric_response": {"method": "Perturbation theory in r²SCAN+rVV10 by our DFT code, on a shifted 2×2×2 mesh, with the ions' part from the harmonic modes at Γ. One soft mode can dominate that part in a cell.", "known_error": "These weren't themselves checked against measurements. In 356 oxide cells both constants were a median 2% above those of a method in VASP, whose static constant erred by about 25% against measured oxides. That one was 1.6 to 1.8 times too high for five of nine films with much La or Zr, and only 0.4 to 0.6 of the four highest measured constants, those of Nb₂O₅, SrTa₂O₆, LaLuO₃ and a bismuth borate.", "electronic_dielectric_constant": 4.38, "static_dielectric_constant": 22.2, "mean_born_charges_e": {"Al": 2.98, "La": 4.34, "O": -2.41, "Ti": 4.48}}, "run_times": ["r²SCAN+rVV10 relaxation, perturbation theory with a field and Allen–Feldman sums in our DFT code (102 atoms): 685 s on 16 vCPUs (AMD EPYC)."]}